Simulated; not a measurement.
{"reaction": "[HfCl(OH)₃(H₂O)₂] + Cl⁻ + H⁺ ⇌ [HfCl₂(OH)₂(H₂O)₂] + H₂O", "what": "Exchange of hydroxide, oxide or water for Cl⁻, and a proton, to give Hf(IV) with 2 × chloride, at a net charge of 0", "ligand": {"name": "chloride", "as_a_neutral_molecule": "HCl", "SMILES_without_its_movable_protons,_and_with_its_donors_numbered": "[Cl-:1]"}, "about": "An equilibrium in water at 25 °C and infinite dilution, of the sort that decides what wet etches, cleans and polishes dissolve and keep in solution. A complex here has one central atom, and is given in its lowest form found, with whatever number of bound waters that has. Ions and ligands are crossed to fill series, so many of these species would really precipitate, polymerise or react further, or form too slowly to be seen, and none of that is considered.", "series": ["Exchange of hydroxide, oxide or water for Cl⁻, and a proton, to give M(IV) with 2 × chloride, at a net charge of 0", "Exchange of hydroxide, oxide or water for L, with a charge of −1, and a proton, to give Hf(IV) with 2 × L, at a net charge of 0", "Exchange of hydroxide, oxide or water for Cl⁻, and a proton, to give Hf(IV) with n × chloride, at a net charge of 0", "Exchange of hydroxide, oxide or water for Cl⁻, and a proton, to give Hf(IV) with 2 × chloride, at a net charge of q"], "method": {"solvent": "There are two models of the water, both inside a continuum. The fuller one gives each solute 12 explicit outer waters, beyond any that are bound to its centre. The other has no outer waters. The continuum has no hydrogen bonds, and hydrates small or highly charged ions too weakly, so without outer waters a reaction that neutralises charge is often too favourable by many powers of ten.", "structures": "The learned potential OrbMol-v2, with a cheap continuum and corrections from DFT, searched the number of bound waters, the donors, the protons' places, the shape and the conformation. The lowest forms were then relaxed in B3LYP-D4 by PySCF, in C-PCM water with SMD's radii, with def2-SVP on H to F, def2-TZVP on heavier atoms (less the main groups' f functions), and diffuse functions on N, chalcogens and halogens. They were ranked by their free energy in ωB97M-V, the main method, less 8 kJ/mol for each bound water, which is our estimate of its gain from outer waters. The lowest was given outer waters, as were any close second and any likely form with one or two more bound waters, which may last only among outer ones. The lowest of those was then taken, by that method and the potential's vibrations, or by DFT's own where those were in doubt. It's used in every method. The model with no outer waters uses the form from which that cluster was begun, which needn't be its own lowest. Except under its clusters, a species is described below as it is with no outer waters.", "outer_waters": "The learned potential searched about 250 arrangements of the outer waters on that form, and B3LYP-D4 relaxed the whole of the likeliest cluster in which the solute keeps its protons and ligands. Its vibrations are from one-sided differences of DFT's forces, less the potential's estimate of their anharmonic error. A solute X has the chemical potential of X(H₂O)₁₂, less that of (H₂O)₁₂ at a twelfth of the liquid's concentration. One minimum so stands for the liquid's many arrangements. Bound waters may come off as it relaxes, which leaves more than 12 outer ones, and those further ones are subtracted at water's own chemical potential. The solute's conformation isn't searched again among the waters, so it may keep an inner hydrogen bond that they would really open. A free ligand, or an ion with only water's ligands, usually has the mean of two or three independent searches. Any CCSD(T) value with outer waters is ωB97M-V's, plus what CCSD(T) changes in the reaction without them, in which each proton is for this counted as H₃O⁺ less H₂O. There is none if a species has another form among the waters.", "free_energies": "All methods share the terms for nuclear motion: a rigid rotor with B3LYP-D4's unscaled harmonic vibrations, from differences of its forces, with Grimme's free-rotor entropy for modes under about 100 cm⁻¹. Small imaginary wavenumbers, which waters' nearly free turns often give, count as real. The terms include the spin's multiplicity and the symmetry number, which for a complex and its clusters is that of its donors on the nearest ideal polyhedron, halved if it's chiral and its ligand isn't. A linear complex has the whole molecule's, if that is larger. Other forms, conformers and orbital degeneracy aren't counted. Solutes are at 1 mol/L, and water is the pure liquid.", "stand_ins": "So it searched again, with a closed-shell element standing in for the centre, for the outer waters of [HfCl(OH)₃(H₂O)₂], and for the outer waters of [HfCl₂(OH)₂(H₂O)₂]. DFT relaxed both results with the real element, and the second was taken if it was clearly lower or a new form.", "energies": "Final energies are single points by PySCF, in the def2-TZVPD basis with density fitting, in SMD's continuum of water at 25 °C, with SMD18's radii for Br and I and at least 2 Å for each metal. Elements past Kr have def2's scalar-relativistic core potentials, and there is no other relativity, no spin–orbit coupling and no counterpoise correction. The second continuum is C-PCM, with 1.2 times the van der Waals radii (1.32 Å for H, and at least 2.4 Å for metals) and no surface tensions. The values in a vacuum are on the same structures. There most ions with two or more negative charges don't bind their last electrons, which only the basis holds in. CCSD(T) is a composite estimate of its basis limit in a vacuum, with ωB97M-V's solvation energy added: Hartree–Fock in quadruple zeta, MP2's correlation extrapolated from triple and quadruple zeta (both by PySCF), and Psi4's DLPNO-CCSD(T) less its local MP2 in triple zeta, with its normal cut-offs, but for a tight one on pairs and looser ones on triples. The bases are jun-cc-pV(n+d)Z for H, B to F and Al to Cl, cc-pwCVnZ for the d block, and aug-cc-pwCVnZ less its highest diffuse shell for the heavier p block, with core potentials from Cu on. The d block's outer cores and the heavier p block's d shells are correlated, and other cores are frozen. On 14 small reactions of ours, the local approximation was 0.014 eV (0.6% of their mean size) from canonical CCSD(T) on average, and at most 0.04 eV (3%), and bound every complex a little too weakly.", "water": "With outer waters, a water molecule's chemical potential is the step from (H₂O)₁₂ to (H₂O)₁₃, by the means of about 16 searches of each. Without them, it's that of one molecule in the continuum, at 55.34 mol/L.", "protons": "With outer waters, the proton's chemical potential is calculated, as the step from (H₂O)₁₂ to H⁺(H₂O)₁₂. Without them it isn't calculated: its hydration free energy is −1112.5 kJ/mol, which Tissandier and colleagues derived from measurements (as given by Kelly, Cramer and Truhlar, J. Phys. Chem. B 111, 408).", "properties": "Charges, spins and Wiberg's bond orders are of ωB97M-V's orbitals in SMD, in intrinsic atomic orbitals that are built on the free atoms' Hartree–Fock orbitals. The frontier levels are that calculation's too, where the lowest empty one is often a diffuse state, and the dipole is about the centre of mass.", "tests": "Of 464 species that were searched again with twice the starts, 13 came out over 14 kJ/mol lower with outer waters, which is 2.5 powers of ten in a constant, and 13 as much higher. The largest fall was 25 kJ/mol. Of 925 searches of outer waters on ions that had several, 1 ended over 25 kJ/mol above their middle one, or the lower of two. Such a stray is left out, but wouldn't be noticed in a complex with a ligand, which nearly always has only one. In 189 reactions with no outer waters, ωB97M-V/def2-QZVPPD was 2.9 kJ/mol from the main method on average (4.2% of their free energies' mean size). In 189 reactions with no outer waters, ωB97M-V by Psi4 was 0.9 kJ/mol from the main method on average (1.3% of their free energies' mean size).", "runs": "The runs below include those on rival forms, whose warnings needn't apply to the forms that are used."}, "results": [{"model": "with 12 outer waters", "equation": "[HfCl(OH)₃(H₂O)₂] + Cl⁻ + H⁺ ⇌ [HfCl₂(OH)₂(H₂O)₂] + H₂O", "known_error": "We found too few measured constants of this sort to check it. As a rough guide, this is the check of our binding constants. Against 553 binding constants that were measured, or follow from measured constants, ωB97M-V's values with 12 outer waters were 2.5 powers of ten off on average (50% of their mean size), with a mean error of +1.8.", "scatter": "Independent searches of one solute's outer waters scatter by about 6 kJ/mol, which here is a standard deviation of about 1.5 in the value.", "log₁₀ K of exchange": {"ωB97M-V": -0.4, "PBE0-D3(BJ)": -1.1, "r²SCAN-D4": -2.4, "CCSD(T)": 0.9}, "agreement": "The 4 methods differ in sign, and span 3.3. They share the structures and the model of the water, whose errors aren't in that spread."}, {"model": "with no outer waters", "equation": "[HfCl(OH)₃(H₂O)₂] + Cl⁻ + H⁺ ⇌ [HfCl₂(OH)₂(H₂O)₂] + H₂O", "known_error": "We found too few measured constants of this sort to check it. As a rough guide, this is the check of our binding constants. Against 553 binding constants that were measured, or follow from measured constants, ωB97M-V's values with no outer waters were 9.3 powers of ten off on average (185% of their mean size), with a mean error of +9.3.", "log₁₀ K of exchange": {"ωB97M-V": 6.1, "PBE0-D3(BJ)": 9.5, "r²SCAN-D4": 8.1, "LC-ωPBE-D3(BJ)": 9.6, "CCSD(T)": 9.1}, "agreement": "The 5 methods agree in sign, and span 3.5, or 57% of ωB97M-V's value. They share the structures and the model of the water, whose errors aren't in that spread.", "in_another_continuum": {"ωB97M-V in C-PCM": 3.2}}], "free_energy's_parts_kJ_per_mol": {"ωB97M-V energy in a vacuum": -1481.0, "ωB97M-V SMD solvation": 284.4, "the protons' cited hydration": 1112.5, "B3LYP-D4 nuclear motion, with spin and symmetry": 49.3, "total with no outer waters": -34.8, "ωB97M-V change to the model with outer waters": 37.2, "total with 12 outer waters": 2.4}, "species": [{"species": "[HfCl(OH)₃(H₂O)₂]", "spin": "singlet", "coordination_number": 6, "shape": "distorted octahedral", "opposite_each_other": ["Cl and OH", "H₂O and OH", "H₂O and OH"], "bonds_to_the_centre": [{"donor": "Cl", "B3LYP-D4_lengths_Å": [2.552], "ωB97M-V_bond_orders": [0.62]}, {"donor": "OH", "B3LYP-D4_lengths_Å": [1.995, 1.995, 2.008], "ωB97M-V_bond_orders": [0.88, 0.88, 0.81]}, {"donor": "H₂O", "B3LYP-D4_lengths_Å": [2.332, 2.333], "ωB97M-V_bond_orders": [0.3, 0.3]}], "ωB97M-V_charges_e": {"Hf": 1.61, "Cl": -0.58, "OH, on average": -0.46, "H₂O, on average": 0.18}, "most_positive_proton": {"on": "O", "ωB97M-V_charge_e": 0.44, "B3LYP-D4_bond_length_Å": 0.971}, "ωB97M-V_levels_eV": {"highest filled": -10.347, "lowest empty": 0.56}, "ωB97M-V_dipole_D": 14.76, "ωB97M-V_SMD_solvation_energy_kJ_per_mol": -182.9, "CCSD_T1_diagnostic": 0.0144, "B3LYP-D4_zero_point_energy_kJ_per_mol": 222.0, "symmetry_number": 1, "searched": {"relaxations by the learned potential": 264, "constitutions ranked by DFT": 10, "forms that DFT began to relax": 6}, "other_forms": [{"form": "[HfCl(OH)₃(H₂O)₃]", "spin": "singlet", "shape": "capped octahedral", "donors": {"Cl": 1, "OH": 3, "H₂O": 3}, "free_energy_above_it_with_no_outer_waters_kJ_per_mol": {"ωB97M-V": 23.6, "PBE0-D3(BJ)": 29.9, "r²SCAN-D4": 23.1, "LC-ωPBE-D3(BJ)": 31.3}}], "its_clusters_with_outer_waters": [{"hydrogen_bonds_given_to_the_outer_waters": 6, "hydrogen_bonds_taken_from_them": 5, "ωB97M-V_charge_on_them_e": 0.15, "B3LYP-D4_bonds_to_the_centre_Å": {"Cl": [2.569], "OH": [1.984, 2.015, 2.066], "H₂O": [2.268, 2.298]}, "ωB97M-V_chemical_potential_less_that_with_no_outer_waters_kJ_per_mol": -17.3}]}, {"species": "Cl⁻", "spin": "singlet", "ωB97M-V_most_negative_donor's_charge_e": -1.0, "ωB97M-V_levels_eV": {"highest filled": -8.9, "lowest empty": 2.17}, "ωB97M-V_dipole_D": 0.0, "ωB97M-V_SMD_solvation_energy_kJ_per_mol": -269.7, "CCSD_T1_diagnostic": 0.0066, "B3LYP-D4_zero_point_energy_kJ_per_mol": 0.0, "symmetry_number": 1, "its_clusters_with_outer_waters": [{"hydrogen_bonds_given_to_the_outer_waters": 0, "hydrogen_bonds_taken_from_them": 4, "ωB97M-V_charge_on_them_e": -0.25, "ωB97M-V_chemical_potential_less_that_with_no_outer_waters_kJ_per_mol": -32.2}, {"hydrogen_bonds_given_to_the_outer_waters": 0, "hydrogen_bonds_taken_from_them": 4, "ωB97M-V_charge_on_them_e": -0.27, "ωB97M-V_chemical_potential_less_that_with_no_outer_waters_kJ_per_mol": -30.5}, {"hydrogen_bonds_given_to_the_outer_waters": 0, "hydrogen_bonds_taken_from_them": 4, "ωB97M-V_charge_on_them_e": -0.26, "ωB97M-V_chemical_potential_less_that_with_no_outer_waters_kJ_per_mol": -31.9}]}, {"species": "[HfCl₂(OH)₂(H₂O)₂]", "spin": "singlet", "coordination_number": 6, "shape": "distorted octahedral", "opposite_each_other": ["Cl and Cl", "H₂O and OH", "H₂O and OH"], "bonds_to_the_centre": [{"donor": "Cl", "B3LYP-D4_lengths_Å": [2.498, 2.498], "ωB97M-V_bond_orders": [0.69, 0.69]}, {"donor": "OH", "B3LYP-D4_lengths_Å": [1.967, 1.968], "ωB97M-V_bond_orders": [0.95, 0.95]}, {"donor": "H₂O", "B3LYP-D4_lengths_Å": [2.315, 2.323], "ωB97M-V_bond_orders": [0.32, 0.31]}], "ωB97M-V_charges_e": {"Hf": 1.5, "Cl, on average": -0.53, "H₂O, on average": 0.18, "OH, on average": -0.41}, "most_positive_proton": {"on": "O", "ωB97M-V_charge_e": 0.442, "B3LYP-D4_bond_length_Å": 0.972}, "ωB97M-V_levels_eV": {"highest filled": -10.524, "lowest empty": 0.527}, "ωB97M-V_dipole_D": 11.31, "ωB97M-V_SMD_solvation_energy_kJ_per_mol": -137.3, "CCSD_T1_diagnostic": 0.014, "B3LYP-D4_zero_point_energy_kJ_per_mol": 193.4, "symmetry_number": 2, "searched": {"relaxations by the learned potential": 264, "constitutions ranked by DFT": 14, "forms that DFT began to relax": 6}, "other_forms": [{"form": "[HfCl₂(OH)₂(H₂O)₃]", "spin": "singlet", "shape": "capped octahedral", "donors": {"Cl": 2, "H₂O": 3, "OH": 2}, "free_energy_above_it_with_no_outer_waters_kJ_per_mol": {"ωB97M-V": 26.2, "PBE0-D3(BJ)": 32.0, "r²SCAN-D4": 25.8, "LC-ωPBE-D3(BJ)": 33.6}}], "B3LYP-D4_harmonic_wavenumbers_cm⁻¹": "73 89 98 109 117 122 135 142 158 168 184 197 244 255 257 258 262 272 309 312 324 534 554 586 622 1568 1576 3742 3743 3816 3817 3846 3850", "B3LYP-D4_atoms_Å": "Hf 0.000 0.000 0.000; Cl 1.585 1.479 -1.242; Cl -1.471 -1.984 0.374; O 1.362 -1.635 -0.912; O -1.295 1.380 0.537; O 0.991 -0.073 1.698; O -0.980 -0.114 -2.103; H -2.052 1.795 0.103; H 2.020 -1.437 -1.598; H 1.750 -0.589 2.002; H -1.452 -0.909 -2.400; H 1.038 -2.534 -1.091; H -0.525 0.243 -2.883", "its_clusters_with_outer_waters": [{"hydrogen_bonds_given_to_the_outer_waters": 5, "hydrogen_bonds_taken_from_them": 2, "ωB97M-V_charge_on_them_e": 0.28, "B3LYP-D4_bonds_to_the_centre_Å": {"Cl": [2.507, 2.511], "OH": [1.998, 2.012], "H₂O": [2.222, 2.252]}, "ωB97M-V_chemical_potential_less_that_with_no_outer_waters_kJ_per_mol": -13.6}], "the_first_cluster's_B3LYP-D4_atoms_Å": "Hf 0.000 0.000 0.000; Cl 1.687 1.690 -0.776; Cl -1.500 -1.999 0.195; O 1.463 -1.501 -0.823; O -1.449 1.295 0.462; O 0.748 -0.151 1.861; O -0.701 0.082 -2.107; H -2.241 1.375 -0.119; H 2.108 -1.205 -1.530; H 1.640 -0.438 2.104; H -1.448 -0.465 -2.475; H 1.139 -2.397 -1.131; H -0.266 0.545 -2.874; O -2.616 -1.386 -3.206; H -3.261 -1.805 -2.616; H -3.135 -0.855 -3.874; O 0.361 1.176 -4.290; H 1.069 1.821 -4.141; H 0.799 0.362 -4.648; O -4.900 -0.109 1.147; H -4.856 -1.075 1.078; H -4.194 0.133 1.801; O -0.534 -2.916 -4.090; H -0.834 -3.590 -4.719; H -1.344 -2.409 -3.829; O -2.883 0.805 2.756; H -2.326 1.048 1.976; H -2.319 0.160 3.240; O -3.869 0.160 -4.988; H -4.046 -0.289 -5.828; H -3.193 0.855 -5.200; O 3.089 -0.714 -2.786; H 2.555 -0.906 -3.595; H 3.057 0.252 -2.692; O 1.429 -1.222 -4.929; H 0.722 -1.876 -4.692; H 1.751 -1.473 -5.807; O 0.616 -3.845 -1.771; H 0.184 -3.572 -2.617; H -0.121 -4.094 -1.192; O -0.957 -0.884 3.891; H -0.318 -0.663 3.167; H -1.154 -1.825 3.771; O -1.983 2.078 -5.412; H -1.833 2.304 -6.342; H -1.108 1.769 -5.075; O -3.790 1.141 -1.064; H -3.551 0.473 -1.726; H -4.242 0.638 -0.343"}], "run_times": ["a search by a learned potential (OrbMol-v2, with a cheap continuum), with single points by B3LYP-D4 in C-PCM water in PySCF, 3 runs (3 to 20 atoms): 18 to 224 s each on 8 vCPUs (AMD EPYC).", "relaxation of the likeliest forms by B3LYP-D4 in C-PCM water, in PySCF, 2 runs (17 to 19 atoms): 336 to 431 s each on 8 vCPUs (AMD EPYC).", "a search by a learned potential (OrbMol-v2, with a cheap continuum), with single points and forces by B3LYP-D4 in C-PCM water in PySCF, 2 runs (19 to 20 atoms): 187 to 217 s each on 8 vCPUs (AMD EPYC).", "relaxation of the likeliest forms by B3LYP-D4 in C-PCM water, in PySCF (3 atoms): 17 s on 4 vCPUs (AMD EPYC).", "vibrations by B3LYP-D4 in C-PCM water, in PySCF (3 atoms): 5 s on 4 vCPUs (AMD EPYC).", "def2-TZVPD single points in PySCF, in four functionals in SMD water, and in ωB97M-V also in C-PCM and a vacuum, 9 runs (1 to 17 atoms): 9 to 387 s each on 4 vCPUs (AMD EPYC, Intel Xeon).", "vibrations by B3LYP-D4 in C-PCM water, in PySCF, 4 runs (13 to 17 atoms): 174 to 294 s each on 16 vCPUs (AMD EPYC, Intel Xeon).", "a search for forms with more bound waters by a learned potential (OrbMol-v2, with a cheap continuum), with single points by B3LYP-D4 in C-PCM water in PySCF, 2 runs (19 to 20 atoms): 59 to 87 s each on 8 vCPUs (AMD EPYC, Intel Xeon).", "a search of outer waters by a learned potential (OrbMol-v2, with a cheap continuum), 5 runs (37 to 50 atoms): 419 to 964 s each on 32 vCPUs (AMD EPYC).", "relaxation with outer waters by B3LYP-D4 in C-PCM water, in PySCF, 7 runs (37 to 50 atoms): 310 to 919 s each on 16 vCPUs (AMD EPYC, Intel Xeon).", "a search of outer waters by a learned potential (OrbMol-v2, with a cheap continuum), with a closed-shell stand-in for the centre, 2 runs (49 to 50 atoms): 982 to 1,226 s each on 32 vCPUs (AMD EPYC).", "vibrations with outer waters by B3LYP-D4 in C-PCM water, in PySCF, 7 runs (37 to 50 atoms): 642 to 2,192 s each on 32 vCPUs (AMD EPYC, Intel Xeon).", "def2-TZVPD single points in PySCF, in three functionals in SMD water, 2 runs (49 to 50 atoms): 801 to 871 s each on 16 vCPUs (AMD EPYC, Intel Xeon).", "single point by B3LYP-D4 in C-PCM water, in PySCF (1 atoms): 11 s on 4 vCPUs (AMD EPYC).", "def2-TZVPD single points in PySCF, in three functionals in SMD water, 3 runs (37 atoms): 535 to 639 s each on 8 vCPUs (AMD EPYC, Intel Xeon)."]}